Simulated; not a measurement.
{"formula": "BaSc2Pd9", "space_group": "R-3m", "property": "optical response and colour of a metal", "method": {"name": "r²SCAN", "program": "dft", "known_error": "In our tests on 21 metals, its reflectance near 633 nm missed the measured one by 4 percentage points in the median, but by 19 to 28 in copper, TiN and AuAl₂, and in an earlier test by 38 in VN."}, "notes": ["The spectrum is that of independent particles, without local fields or spin–orbit coupling. The free electrons' damping isn't calculated, but taken as 0.1 eV. The transitions between bands are smeared by 0.1 eV, and their lifetimes, which would smooth peaks and dips, are left out.", "A reflectance is a flat surface's at normal incidence, and the colour is that of its mirror reflection in daylight. They and ε are means over polarisations. The film is free-standing and has that mean ε, and the sunlight is AM1.5G. The sphere is far smaller than the wavelength, and a value for a range is a mean over photon energy.", "The lowest plasmon is taken as the first energy at which ε₁ rises through zero with an ε₂ under 2, or under 5 if that zero is sharp. The strongest peak of energy loss can lie far higher. Over 8 eV ε₁ often grazes zero, so the plasmon can be many eV wide, and another zero could have counted. Its energy hasn't been tested against measurement."], "structure": {"cell": {"a": 5.361, "c": 26.248}, "sites": [["Ba", "3a", 0, 0, 0], ["Sc", "6c", 0, 0, 0.144], ["Pd", "3b", 0, 0, 0.5], ["Pd", "6c", 0, 0, 0.3334], ["Pd", "18h", 0.1637, 0.8363, 0.2446]], "relaxed_in": "r²SCAN", "starting_structure": "a guess, made by putting other elements into a known structure and scaling its cell"}, "values": {"unscreened_plasma_energy_of_free_electrons_eV": 2.94, "least_unscreened_plasma_energy_over_polarisations_eV": 2.16, "polarisation_of_plasmon_and_onset": "across c", "lowest_plasmon_eV": 8.49, "interband_onset_eV": null, "reflectance_percent": {"450 nm": 55, "550 nm": 56, "633 nm": 60, "650 nm": 60}, "permittivity_at_633_nm": {"ε1": -5.2, "ε2": 22}, "interband_ε2": {"0.5 eV": 51, "0.75 eV": 40, "1 eV": 38, "1.25 eV": 36, "1.5 eV": 34, "2 eV": 21, "3 eV": 14, "5 eV": 5.4}, "plasmonic_quality_−ε1/ε2_at_633_nm": 0.23, "colour_CIELAB": {"L*": 80, "a*": 3, "b*": 1, "C*": 3}, "sunlight_absorbed_by_an_opaque_piece_percent": 40, "daylight_through_a_10_nm_film_percent": 23, "width_of_hyperbolic_range_eV": 0.0, "absorption_of_a_small_sphere_in_water_um2_per_um3": {"400 to 700 nm": 15, "700 to 1350 nm": 4.3}, "mean_interband_ε2_from_800_to_2500_nm": 39}, "ground_state": {"method": "r²SCAN", "program": "dft", "energy_above_hull_meV_per_atom": 189, "magnetic_order": "none"}, "notes_on_the_results": {"notes": ["The free electrons' plasma energy is 2.94 eV (3.3 across c and 2.2 along c). The plasmon is given for light polarised across c, where the crystal conducts best. That polarisation's ε₁ first rises through zero at 1.06 eV, but with an ε₂ of 32 that is too damped to count as a plasmon. The lowest zero that is sharp, or has little loss, is the plasmon at 8.49 eV.", "For light polarised across c, the ε₂ of the transitions between bands is already over 1 at 0.3 eV, the lowest energy that is looked at, so no onset is given. A clear window, in which it stays under 1 just above the plasmon, is looked for only where the plasmon lies under 5 eV.", "At 633 nm, depending on the polarisation, it reflects 57% across c and 66% along c, a contrast of 9 points.", "The absorption of a small sphere of it in water has no strong, clear peak between 0.5 and 5 eV, but rises to 98 μm² per μm³ by 5 eV. The sphere's plasmon needs ε₁ near −3.5 and a small ε₂.", "From 0.44 eV to 1.06 eV, ε₁ is negative for one polarisation and positive for another, and that is the widest of several such stretches. But to count as hyperbolic it has to be larger in size than ε₂ in both, and no such range is 0.05 eV wide. Within that stretch it comes nearest at 0.49 eV, where ε is −24 + 70i across c and 12 + 36i along c."]}, "run_times": {"this_property": ["r²SCAN single point with independent-particle optics (12 atoms, 256 k-points, 222 bands, k·p interpolation between the k-points): 2.5 min on 4 vCPUs (AMD EPYC)."]}}